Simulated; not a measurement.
{"formula": "NaH", "space_group": "Fm-3m", "property": "relaxed structure and ground state", "method": {"name": "r²SCAN", "program": "ABINIT 10.8.3", "in_general": "The crystal is relaxed with density functional theory in ABINIT, a plane-wave PAW code, using r²SCAN, a meta-GGA functional, with spin. DFT starts from a learned potential's guess (PET-MAD or PET-OMat) where that lies near the starting structure, and from the starting structure too where the guess goes far. A few collinear magnetic orders are tried wherever a moment survives, and the relaxation keeps the starting symmetry unless such an order lowers it. All this is at 0 K, for perfectly ordered crystals, without zero-point energy, spin–orbit coupling, a Hubbard U or long-range dispersion forces. ABINIT's PAW files are the JTH set, which was made with PBE."}, "values": {"volume_Å3_per_atom": 13.88, "density_g_per_cm3": 1.44, "formation_energy_eV_per_atom": -0.284, "band_gap_eV": 4.4, "least_direct_gap_eV": 5.27, "magnetic_order": "none"}, "structure": {"cell": {"a": 4.806}, "sites": [["Na", "4a", 0, 0, 0], ["H", "4b", 0.5, 0.5, 0.5]], "relaxed_in": "r²SCAN", "starting_structure": "a measured one from the Crystallography Open Database", "before_relaxation": {"space_group": "Fm-3m", "cell": {"a": 4.88}, "sites": [["Na", "4a", 0, 0, 0], ["H", "4b", 0.5, 0.5, 0.5]]}}, "measured": ["Measured at an unlisted temperature: a = 4.880 Å (Wyckoff, Crystal Structures, volume 1, 1963; COD 9008680). The relaxed volume is 4.5% smaller."], "notes_on_the_results": {"notes": ["Relaxed NaH: space group Fm-3m, 2 atoms in the primitive cell, 13.88 Å³ per atom, 1.44 g/cm³", "Neighbours: Na has 6 H at 2.40 Å [NaH₆ octahedron]. H has 6 Na at 2.40 Å. The shortest Na–Na distance is 3.40 Å.", "Formation energy: −0.284 eV per atom, from bcc Na (space group Im-3m) and H₂ molecules.", "Magnetism: no moments survive from a start with parallel spins.", "Band gap (r²SCAN): 4.40 eV, indirect, from W to L. The least direct gap is 5.27 eV, at L."]}, "run_times": {"this_calculation": ["ABINIT, r²SCAN single point, 2 runs (2 atoms): 15 s (9×9×9 k-mesh) and 20 s (6×6×6 k-mesh, spin-polarised, light settings) on 16 vCPUs (Intel Xeon).", "The learned potential PET-OMat, finite-difference Hessian to precondition DFT's relaxation (2 atoms): 9 s on 4 vCPUs (AMD EPYC).", "ABINIT, r²SCAN relaxation (2 atoms, 6×6×6 k-mesh, 3 steps): 25 s on 16 vCPUs (Intel Xeon).", "ABINIT, r²SCAN single point with band energies (2 atoms, 7×7×7 k-mesh, bands at 80 k-points): 21 s on 16 vCPUs (Intel Xeon).", "Together these used 22 vCPU-minutes."]}}